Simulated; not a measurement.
{"formula": "TaSb3O8", "space_group": "Pc", "property": "band gap", "method": {"name": "HSE06, without phonons or spin–orbit coupling, but for the values that name the coupling", "program": "dft", "known_error": "In our tests on 25 oxides of early transition metals to which it gave 2 to 4 eV, HSE06 missed the measured gap, mostly an edge of absorption, by 0.4 eV on average, and was usually too wide."}, "notes": ["HSE06's band edges were sought on its k-mesh, at points where the ground state's bands lie at or near their edges, and where its own levels pointed to a narrower gap. So a place that symmetry doesn't fix is usually taken from those bands, and is only rough.", "The change that spin–orbit coupling makes to the gap is from HSE06 made self-consistent with it.", "Coordinates of k are in the reciprocal axes of the conventional cell."], "values": {"band_gap_eV": 3.51, "gap_type": "indirect", "valence_top_at": "near k = (0.16, 0, 0.18)", "conduction_bottom_at": "zone-boundary point k = (0.5, 0.5, 0)", "least_direct_gap_eV": 3.87, "least_direct_gap_at": "zone-boundary point k = (0.5, 0.5, 0)", "band_gap_with_spin_orbit_eV": 3.5, "least_direct_gap_with_spin_orbit_eV": 3.86}, "structure": {"cell": {"a": 4.896, "b": 5.506, "c": 12.825, "beta": 112.31}, "sites": [["Ta", "2a", 0, 0.1194, 0], ["Sb", "2a", 0.2938, 0.2239, 0.7512], ["Sb", "2a", 0.5074, 0.381, 0.5032], ["Sb", "2a", 0.7044, 0.2715, 0.2521], ["O", "2a", 0.1712, 0.3921, 0.9554], ["O", "2a", 0.2373, 0.1096, 0.4521], ["O", "2a", 0.3241, 0.0977, 0.1602], ["O", "2a", 0.4965, 0.4011, 0.6617], ["O", "2a", 0.5094, 0.4302, 0.3482], ["O", "2a", 0.6852, 0.0706, 0.8498], ["O", "2a", 0.7634, 0.3321, 0.0568], ["O", "2a", 0.8492, 0.1673, 0.5596]], "relaxed_in": "r²SCAN", "starting_structure": "a calculated one from the Materials Project"}, "ground_state": {"method": "r²SCAN", "program": "dft", "energy_above_hull_meV_per_atom": 0, "band_gap_eV": 2.8, "band_gap_with_spin_orbit_eV": 2.79, "magnetic_order": "none"}, "notes_on_the_results": {"notes": ["The remaining notes are on the crystal's structure and ground state.", "An estimate puts this formula's other structure higher. It rests on a stored DFT result in the DFT code's r²SCAN+D4, shifted by a fit to the scale of the DFT code's r²SCAN. Only the shift depends on a structure that a learned potential relaxed."]}, "run_times": {"this_property": ["HSE06 single point with band energies, 2 runs (24 atoms): 38 s (18 k-points, bands at 2 k-points) and 79 s (36 k-points, bands at 6 k-points) on 16 vCPUs (AMD EPYC).", "HSE06+SOC single point with band energies (24 atoms, 18 k-points, bands at 2 k-points): 3.6 min on 32 vCPUs (AMD EPYC).", "Together these used 2.5 vCPU-hours."]}}